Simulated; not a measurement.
{"formula": "Tl2Rh2SnO6", "space_group": "C2/m", "property": "spin–orbit splittings at the band edges", "method": {"name": "r²SCAN with spin–orbit coupling", "program": "dft", "known_error": "In our tests on 11 semiconductors with no atom heavier than tellurium, r²SCAN's split-off energies were typically 5% under the measured ones (in Carrier and Wei, arXiv:cond-mat/0403409), while its gaps are usually too narrow, and its spin splittings have had only one test against measurement (Sakano et al., arXiv:1205.3005)."}, "notes": ["The bands, and so the gap, were made self-consistent with spin–orbit coupling, with no atom moved.", "The crystal has an inversion, which with time reversal keeps every level twofold, so no band's spins are split.", "Coordinates of k are in the reciprocal axes of the conventional cell."], "caution": "The crystal's structure or ground state is in some doubt; see the notes after the results.", "values": {"r²SCAN_gap_without_the_coupling_eV": 0.82, "r²SCAN_gap_with_the_coupling_eV": 0.72, "valence_top_at": "near k = (0, 0.67, 0)", "conduction_bottom_at": "near k = (0.62, 0, 0)", "valence_spin_splitting_meV": 0, "valence_spin_splitting_coefficient_α_eV_Å": 0, "conduction_spin_splitting_meV": 0, "conduction_spin_splitting_coefficient_α_eV_Å": 0}, "structure": {"cell": {"a": 5.431, "b": 9.469, "c": 6.713, "beta": 107.97}, "sites": [["Tl", "4g", 0, 0.1698, 0], ["Rh", "4h", 0, 0.3336, 0.5], ["Sn", "2c", 0, 0, 0.5], ["O", "4i", 0.2779, 0, 0.3419], ["O", "8j", 0.2282, 0.1691, 0.659]], "relaxed_in": "r²SCAN", "starting_structure": "a calculated one from the Alexandria database"}, "ground_state": {"method": "r²SCAN", "program": "dft", "energy_above_hull_meV_per_atom": 18, "magnetic_order": "none"}, "notes_on_the_results": {"notes": ["Without the coupling, neither edge is a threefold level that lies clear of the other bands, so no split-off energy is given.", "The remaining notes are on the crystal's structure and ground state.", "In our tests on compounds of Rh, Ir, Pd, Pt or Au with oxygen or a halogen, so narrow a gap in r²SCAN was typically 45 to 65% narrower than HSE06's, which may itself be too wide."]}, "run_times": {"this_property": ["r²SCAN+SOC single point with band energies (11 atoms, 100 k-points, with a search for the band edges over many further k-points): 17 s on 16 vCPUs (Intel Xeon)."]}}